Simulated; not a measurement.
{"formula": "AgMnIrO6", "space_group": "P-31c", "property": "plasma frequency and Fermi velocity", "method": {"name": "r²SCAN", "program": "The DFT code and BoltzTraP2 26.3.1", "known_error": "In our tests on 28 metals, its plasma frequencies missed the measured ones by 13% in the median and were mostly too high, most of all in the magnets Fe and FeSn, at 1.7 and 2.6 times the measured."}, "notes": ["BoltzTraP2 interpolated the bands from 330 irreducible k-points. The sums over the Fermi surface are at 300 K, without spin–orbit coupling. The plasma frequency is Drude's, unscreened. All electrons are taken to have one mean free path λ, which isn't calculated. Correlations that make electrons heavier are left out.", "These are the figures of the magnetic order that is given, and can change much with that order.", "The remaining notes are on the crystal's structure and ground state.", "Without a U, r²SCAN can turn an insulating oxide or halide with moments into a metal.", "The magnetic orders were compared without spin–orbit coupling, which is strong on Ir, and can change which is lowest.", "r²SCAN can give a metal moments that are too large, or that the real one lacks, and can choose the wrong order."], "caution": "The crystal's structure or ground state is in some doubt; see the notes after the results.", "values": {"plasma_frequency_eV": 1.63, "rms_fermi_velocity_1e5_m_per_s": 2.16, "resistivity_times_mean_free_path_1e-16_ohm_m2": 43.2, "lowest_plasma_frequency_eV": 1.56, "highest_plasma_frequency_eV": 1.76, "resistivity_times_mean_free_path_along_best_axis_1e-16_ohm_m2": 37.8, "resistivity_times_mean_free_path_along_worst_axis_1e-16_ohm_m2": 46.5, "spin_polarisation_of_current_percent": -71}, "structure": {"cell": {"a": 5.036, "c": 9.296}, "sites": [["Ag", "2b", 0, 0, 0], ["Mn", "2c", "1/3", "2/3", 0.25], ["Ir", "2d", "2/3", "1/3", 0.25], ["O", "12i", 0.0045, 0.3756, 0.1381]], "relaxed_in": "r²SCAN", "starting_structure": "a calculated one from the Alexandria database"}, "ground_state": {"method": "r²SCAN", "program": "dft", "energy_above_hull_meV_per_atom": 50, "magnetic_order": "ferrimagnetic", "kind_of_order_is_decided_in_this_method": false}, "notes_on_the_results": {"notes": ["The plasma frequency is 1.56 eV in the ab plane and 1.76 along c, with a root mean square of 1.63.", "The resistivity times λ is 46.5 × 10⁻¹⁶ Ω m² in the ab plane and 37.8 along c, with a harmonic mean of 43.2.", "The mean plasma frequency is 0.62 eV for the majority spin and 1.51 eV for the minority spin, which add in squares. In these sums the two spins have 0.06 and 0.18 states per eV and atom, with root-mean-square velocities of 1.61 and 2.32 × 10⁵ m/s. With one relaxation time, the current's spin polarisation is 71%, in favour of the minority spin.", "The remaining notes are on the crystal's structure and ground state.", "The magnetic order is undecided, since the lowest states are too close to rank with confidence.", "The Ir ions lie on a symmetry axis and, by a rough count from the net moment, may have their d level partly filled. Uniform strains that split it led to no clearly lower state, but no run started from a Jahn–Teller distortion that alternates from ion to ion. So r²SCAN could have missed a gap that needs such a distortion, or an order of the orbitals or charges."]}, "run_times": {"this_property": ["r²SCAN single point with band energies, 5 runs (18 atoms, 600 k-points, spin-polarised): from 23 s (bands at 50 k-points) to 41 s (bands at 320 k-points) on 16 vCPUs (AMD EPYC), summing to 2.6 min.", "BoltzTraP2, band interpolation and Boltzmann transport, 3 runs (18 atoms): from 4 s (13 bands, 50 irreducible k-points) to 4 s (13 bands, 330 irreducible k-points) on 4 vCPUs (AMD EPYC), summing to 12 s.", "Together these used 43 vCPU-minutes."]}}